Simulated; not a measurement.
{"formula": "Rb2ThI5Cl", "space_group": "I4mm", "property": "Bader charges", "method": {"name": "r²SCAN+rVV10, with Bader's analysis of the density", "program": "our DFT code", "known_error": "In our tests on over 100 crystals, our DFT code's and VASP's mean charges of an element differed by 0.01 e in the median, and by about 0.3 e at most, in perchlorates, where our DFT code's match a calculation with all the electrons."}, "notes": ["A Bader charge is not an oxidation state: in a salt it's usually smaller, and in an alloy it also counts how the atoms share the space.", "Our own script averages the atoms' charges, and gives any maximum of the density on a bond between two like atoms of a non-metal or metalloid to those atoms.", "The values leave out spin–orbit coupling.", "The remaining notes are on the crystal's structure and ground state.", "The gap of a halide in r²SCAN+rVV10 is typically 25 to 35% too narrow, by our tests.", "With spin–orbit coupling a gap in r²SCAN+rVV10 is usually too narrow, so it needn't be nearer the real one than the gap without."], "structure": {"cell": {"a": 8.458, "c": 11.13}, "sites": [["Rb", "4b", 0, 0.5, 0], ["Th", "2a", 0, 0, 0.2438], ["I", "2a", 0, 0, 0.5161], ["I", "8c", 0.2435, 0.2435, 0.7549], ["Cl", "2a", 0, 0, 0.0073]], "relaxed_in": "r²SCAN+rVV10", "starting_structure": "a calculated one from the Alexandria database"}, "values": {"mean_charges_e": {"Rb": 0.88, "Th": 2.3, "I": -0.67, "Cl": -0.72}, "mean_basin_volumes_Å3": {"Rb": 34.0, "Th": 21.9, "I": 53.7, "Cl": 39.3}}, "ground_state": {"method": "r²SCAN+rVV10", "program": "our DFT code", "energy_above_hull_meV_per_atom": 42, "magnetic_order": "none"}, "run_times": {"this_property": ["Our DFT code, r²SCAN+rVV10 single point with Bader charges (9 atoms, 5×5×5 k-mesh): 59 s on 4 vCPUs (Intel Xeon)."]}}